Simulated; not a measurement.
{"material": "amorphous SiO₂/largely crystalline HfO₂ with an oxide layer of 75% V and 25% La", "family": "dipole layers between amorphous silica and largely crystalline hafnia", "design": {"dopant": "La", "codopant": "V", "share": 75}, "added_cations_1e14_per_cm2": {"La": 1.81, "V": 5.44}, "method": "Learned potentials made this structure. NEP89 quenched the two films, and PET-MAD relaxed them, and then, with every mass set to 25 u, melted the middle of the stack at 5000 K, held it at 3200 K for 4.5 ps, cooled it to 1400 K in 9 ps and then to 100 K, and relaxed it. r²SCAN at 500 eV (PAW, Γ point, dipole correction) then relaxed it for up to 12 steps, towards 0.12 eV/Å. Atoms tagged 0 stayed where the potentials put them, and those tagged 2 moved as one body. The undoped stacks' and crystalline oxides' values were calculated beforehand in the DFT code, with the same PAW files. A threshold shift is the vacuum step of a blank, which is the same stack with a layer of HfO₂, less this stack's.", "check_against_measurements": "This method missed its check: for six elements, differences between mean shifts were 0.32 V off, where 0.25 was allowed and predicting no change gives 0.44. That supports a large change's direction, and not its size. The other quantities are unchecked. No measured shift was compared for V.", "limits": "There is no silicon channel, gate metal or fixed charge, and the layer was put at the interface by hand. The potentials have no explicit long-range electrostatics. PET-MAD's energies favour large dipoles more than r²SCAN's do, so it probably exaggerates differences between layers. The slab's free faces can set its gap. The melt's height is fixed by an assumed volume for each oxide, which the added thickness mostly repeats.", "note": "This is one small glass. Its step scatters from glass to glass by 0.6 to 1.2 V, depending on the layer, so only the mean of many is a prediction. A state's shares are as the DFT code divides it among the atoms, and another division would give other shares.", "zero_of_the_shifts": "The blank only adds HfO₂ to HfO₂, which should shift nothing, yet its vacuum step lies 0.26 ± 0.05 V from that of the stack with no layer, for an unknown cause. So the zero of these shifts is unsure by about that much, and those from the blank were mostly more negative than the measured ones.", "threshold_shift_of_all_cells_V": {"mean": -0.343, "standard_error": 0.073, "cells": 127, "mean_from_the_stack_with_no_layer": -0.077}, "r2SCAN": {"vacuum_step_hafnia_less_silica_eV": -1.563, "slab_gap_eV": 1.921, "highest_filled_state_shares": {"Si": 0.0, "O": 0.95, "Hf": 0.05, "V": 0.0, "La": 0.0}, "lowest_empty_state_shares": {"Si": 0.0, "O": 0.26, "Hf": 0.02, "V": 0.72, "La": 0.0}, "threshold_shift_V": 0.17, "largest_force_left_eV_per_angstrom": 0.109, "dopants": {"La": {"effective_coordination_number": 5.75, "oxygen_bond_angstrom": 2.456, "share_of_its_oxygens_on_Si": 0.42, "share_of_its_oxygens_on_Hf": 0.42}, "V": {"effective_coordination_number": 3.64, "oxygen_bond_angstrom": 1.709, "share_of_its_oxygens_on_Si": 0.1, "share_of_its_oxygens_on_Hf": 0.62}}, "Si_O_Si_bridges": 47, "oxygens_on_one_Si": 3, "O_O_bonds": 0}, "structure_from_the_learned_potentials": {"cell_angstrom": [10.5, 10.5, 30.0], "elements": "Si O O O O O O O O O Si Si O Si O O O O O Si O O Si Si Si O O Si O O O O O Si Si Si Si O O O Si O Si O O Si O Si O O O O O O O Si Si O O Si O Si Si O O Si O O O O O Si Hf Hf O Hf Hf O O O Hf O Hf O O O O O O O O O O O Hf Hf O O O O O O O O O O O Hf O O O Hf O Hf Hf O Hf O O Hf O Hf Hf O O Hf O O Hf O O Hf Hf O Hf O O O Hf O Hf O O Hf O O V O V O O O O V V V La O O O V O O O La O O O O O", "tags": "01001000000011111010000110011010001111010101011010101011001001100001111011121212221222222221112211222112122112121211121212221112211121211112122111111111111111111111111111", "positions_angstrom": [[1.001, 0.464, 6.33], [0.671, 9.208, 10.049], [0.733, 9.462, 5.704], [10.414, 1.648, 5.989], [2.592, 8.661, 11.724], [9.079, 9.995, 8.667], [3.467, 5.588, 7.542], [7.79, 6.24, 5.342], [2.524, 7.428, 5.717], [0.857, 7.606, 7.655], [3.625, 1.691, 6.794], [9.263, 5.832, 5.925], [8.595, 0.97, 12.145], [4.045, 9.288, 11.502], [6.21, 1.652, 12.431], [7.705, 3.646, 12.253], [6.912, 6.175, 11.87], [1.061, 4.887, 7.892], [0.429, 10.188, 12.457], [0.24, 6.236, 8.285], [2.949, 3.075, 7.281], [9.174, 3.035, 8.022], [0.988, 7.881, 6.053], [8.031, 5.042, 11.486], [3.117, 4.498, 11.273], [4.939, 6.402, 5.394], [7.831, 2.153, 5.964], [10.249, 1.087, 11.967], [0.207, 6.318, 9.874], [4.55, 7.909, 7.474], [4.807, 1.619, 10.399], [6.599, 3.22, 8.022], [0.977, 0.293, 7.936], [2.572, 4.368, 8.155], [7.543, 2.141, 11.676], [0.036, 10.446, 9.214], [0.389, 6.073, 11.458], [7.514, 9.188, 10.579], [10.41, 6.859, 5.332], [5.104, 8.113, 12.059], [3.802, 6.824, 6.509], [7.755, 2.215, 10.103], [9.294, 2.764, 6.398], [7.994, 4.753, 9.874], [5.089, 1.95, 6.126], [5.458, 6.68, 11.285], [2.912, 4.216, 9.698], [7.906, 3.385, 8.999], [0.561, 9.273, 16.305], [3.947, 0.714, 8.027], [4.088, 0.156, 12.351], [9.305, 6.053, 7.549], [0.014, 1.172, 10.346], [6.349, 5.993, 7.504], [1.703, 5.174, 11.771], [4.541, 1.743, 12.085], [7.565, 9.588, 8.998], [6.233, 4.165, 5.567], [0.387, 7.541, 12.143], [6.339, 5.727, 5.897], [6.504, 0.295, 8.772], [4.954, 0.476, 9.272], [1.009, 8.924, 11.6], [2.498, 0.951, 5.882], [7.126, 8.416, 7.979], [6.422, 2.822, 6.435], [9.533, 4.225, 5.672], [9.511, 5.412, 11.982], [5.585, 6.977, 9.732], [4.305, 5.588, 11.56], [4.427, 9.582, 9.967], [5.906, 7.376, 8.209], [1.665, 4.376, 19.889], [8.908, 4.947, 20.111], [3.528, 9.327, 16.09], [8.786, 7.05, 24.239], [5.266, 8.899, 20.403], [1.782, 8.304, 22.655], [3.484, 4.532, 21.016], [1.785, 0.33, 22.849], [3.534, 9.716, 23.138], [5.284, 8.304, 22.657], [2.228, 7.876, 20.62], [0.038, 5.9, 24.662], [3.534, 3.093, 24.61], [8.785, 5.578, 22.853], [0.035, 8.34, 24.611], [5.283, 3.054, 22.653], [7.031, 3.092, 24.609], [7.034, 8.342, 24.614], [3.536, 0.653, 24.663], [4.893, 0.748, 19.915], [0.012, 4.212, 21.073], [10.379, 9.712, 20.821], [3.535, 4.465, 23.138], [0.035, 9.715, 23.141], [5.125, 1.038, 17.166], [9.579, 6.449, 16.283], [0.035, 3.092, 24.607], [7.034, 0.653, 24.668], [1.785, 3.055, 22.653], [6.695, 7.147, 20.183], [9.513, 6.715, 20.5], [3.535, 5.902, 24.665], [3.463, 9.482, 21.084], [8.784, 8.304, 22.657], [5.287, 0.329, 22.849], [5.554, 9.67, 16.524], [6.941, 8.043, 16.339], [5.284, 5.579, 22.85], [7.961, 5.362, 18.268], [7.034, 9.715, 23.143], [0.15, 3.119, 15.978], [1.786, 7.05, 24.237], [5.172, 5.356, 20.303], [2.911, 3.712, 18.452], [9.349, 4.579, 16.876], [8.784, 0.328, 22.854], [4.37, 2.049, 13.901], [5.285, 1.8, 24.237], [1.677, 6.256, 19.678], [8.784, 1.8, 24.238], [5.284, 7.05, 24.239], [7.033, 5.903, 24.663], [1.946, 0.848, 14.966], [6.043, 2.118, 20.722], [5.2, 3.235, 19.413], [0.035, 0.653, 24.664], [1.786, 1.802, 24.236], [1.685, 9.128, 19.113], [7.064, 9.658, 21.012], [3.799, 1.815, 18.448], [7.033, 4.466, 23.138], [4.086, 7.135, 20.505], [0.036, 4.466, 23.137], [8.509, 8.299, 18.43], [6.976, 4.387, 20.952], [2.225, 0.65, 17.629], [8.663, 8.455, 20.421], [1.787, 5.58, 22.846], [6.79, 7.064, 18.088], [3.531, 8.343, 24.608], [8.784, 3.054, 22.654], [9.142, 8.333, 16.213], [6.204, 10.372, 14.81], [10.334, 4.356, 18.622], [4.214, 4.657, 17.032], [8.823, 1.398, 14.876], [0.871, 0.094, 19.501], [1.848, 1.336, 19.994], [5.442, 8.708, 18.415], [8.831, 8.666, 14.367], [7.567, 0.144, 17.318], [2.029, 10.157, 16.233], [2.934, 2.396, 14.849], [8.383, 1.305, 18.19], [6.467, 2.213, 15.318], [5.637, 4.329, 16.174], [8.177, 2.742, 17.318], [3.598, 2.87, 16.381], [9.745, 2.734, 14.593], [3.577, 3.094, 11.904], [3.384, 5.716, 16.212], [5.118, 5.754, 18.349], [7.351, 9.365, 12.921], [0.045, 2.354, 12.926], [7.733, 1.668, 19.756], [8.572, 3.961, 14.883], [10.037, 0.7, 18.499], [2.18, 3.619, 14.203]]}, "structure_after_r2SCAN": {"cell_angstrom": [10.5, 10.5, 30.0], "elements": "Si O O O O O O O O O Si Si O Si O O O O O Si O O Si Si Si O O Si O O O O O Si Si Si Si O O O Si O Si O O Si O Si O O O O O O O Si Si O O Si O Si Si O O Si O O O O O Si Hf Hf O Hf Hf O O O Hf O Hf O O O O O O O O O O O Hf Hf O O O O O O O O O O O Hf O O O Hf O Hf Hf O Hf O O Hf O Hf Hf O O Hf O O Hf O O Hf Hf O Hf O O O Hf O Hf O O Hf O O V O V O O O O V V V La O O O V O O O La O O O O O", "tags": "01001000000011111010000110011010001111010101011010101011001001100001111011121212221222222221112211222112122112121211121212221112211121211112122111111111111111111111111111", "positions_angstrom": [[1.001, 0.464, 6.33], [0.669, 9.142, 10.01], [0.733, 9.462, 5.704], [10.414, 1.648, 5.989], [2.617, 8.6, 11.655], [9.079, 9.995, 8.667], [3.467, 5.588, 7.542], [7.79, 6.24, 5.342], [2.524, 7.428, 5.717], [0.857, 7.606, 7.655], [3.625, 1.691, 6.794], [9.263, 5.832, 5.925], [8.644, 0.943, 12.128], [4.064, 9.252, 11.473], [6.25, 1.538, 12.378], [7.681, 3.598, 12.246], [6.914, 6.147, 11.88], [1.061, 4.887, 7.892], [0.416, 10.079, 12.42], [0.24, 6.236, 8.285], [2.949, 3.075, 7.281], [9.174, 3.035, 8.022], [0.988, 7.881, 6.053], [8.025, 5.0, 11.494], [3.133, 4.454, 11.267], [4.939, 6.402, 5.394], [7.831, 2.153, 5.964], [10.293, 1.001, 11.932], [0.202, 6.28, 9.876], [4.55, 7.909, 7.474], [4.815, 1.61, 10.376], [6.599, 3.22, 8.022], [0.977, 0.293, 7.936], [2.572, 4.368, 8.155], [7.571, 2.09, 11.652], [0.048, 10.404, 9.199], [0.395, 5.998, 11.451], [7.536, 9.153, 10.559], [10.41, 6.859, 5.332], [5.132, 8.094, 12.046], [3.802, 6.824, 6.509], [7.791, 2.194, 10.086], [9.294, 2.764, 6.398], [7.978, 4.744, 9.88], [5.089, 1.95, 6.126], [5.462, 6.654, 11.279], [2.929, 4.174, 9.693], [7.906, 3.385, 8.999], [0.698, 8.937, 16.21], [3.947, 0.714, 8.027], [4.044, 0.13, 12.296], [9.305, 6.053, 7.549], [0.066, 1.122, 10.329], [6.349, 5.993, 7.504], [1.7, 5.087, 11.769], [4.576, 1.694, 12.057], [7.565, 9.588, 8.998], [6.233, 4.165, 5.567], [0.425, 7.466, 12.128], [6.339, 5.727, 5.897], [6.504, 0.295, 8.772], [4.957, 0.462, 9.258], [1.032, 8.838, 11.552], [2.498, 0.951, 5.882], [7.126, 8.416, 7.979], [6.422, 2.822, 6.435], [9.533, 4.225, 5.672], [9.511, 5.351, 11.983], [5.598, 6.958, 9.73], [4.3, 5.572, 11.536], [4.463, 9.554, 9.944], [5.906, 7.376, 8.209], [1.751, 4.024, 19.811], [9.003, 4.565, 20.03], [3.64, 9.008, 15.951], [8.867, 6.653, 24.149], [5.344, 8.542, 20.298], [1.864, 7.907, 22.565], [3.572, 4.171, 20.936], [1.867, -0.068, 22.76], [3.616, 9.319, 23.049], [5.366, 7.907, 22.567], [2.3, 7.512, 20.524], [0.12, 5.503, 24.573], [3.616, 2.696, 24.52], [8.867, 5.18, 22.763], [0.116, 7.943, 24.522], [5.365, 2.656, 22.564], [7.112, 2.695, 24.519], [7.116, 7.945, 24.524], [3.618, 0.256, 24.573], [4.979, 0.38, 19.832], [0.103, 3.848, 20.989], [10.494, 9.318, 20.726], [3.617, 4.068, 23.049], [0.116, 9.318, 23.051], [5.236, 0.693, 17.099], [9.722, 6.127, 16.206], [0.117, 2.694, 24.518], [7.116, 0.256, 24.578], [1.867, 2.658, 22.564], [6.788, 6.814, 20.094], [9.587, 6.341, 20.396], [3.617, 5.505, 24.576], [3.536, 9.112, 20.989], [8.866, 7.907, 22.567], [5.368, -0.069, 22.759], [5.652, 9.343, 16.421], [7.052, 7.718, 16.26], [5.365, 5.182, 22.76], [8.053, 5.018, 18.193], [7.116, 9.318, 23.053], [0.273, 2.834, 15.969], [1.868, 6.652, 24.147], [5.256, 5.004, 20.242], [3.034, 3.372, 18.398], [9.449, 4.28, 16.826], [8.866, -0.069, 22.764], [4.462, 1.925, 13.865], [5.367, 1.403, 24.147], [1.757, 5.896, 19.581], [8.866, 1.403, 24.149], [5.366, 6.653, 24.149], [7.115, 5.506, 24.573], [2.039, 0.585, 14.905], [6.131, 1.737, 20.645], [5.298, 2.86, 19.346], [0.117, 0.255, 24.574], [1.868, 1.404, 24.147], [1.78, 8.745, 18.996], [7.141, 9.295, 20.93], [3.897, 1.462, 18.373], [7.115, 4.068, 23.048], [4.165, 6.778, 20.402], [0.118, 4.068, 23.048], [8.61, 7.946, 18.349], [7.065, 4.023, 20.873], [2.339, 0.277, 17.557], [8.736, 8.075, 20.335], [1.869, 5.182, 22.757], [6.883, 6.73, 17.997], [3.612, 7.946, 24.519], [8.866, 2.657, 22.565], [9.268, 8.002, 16.148], [6.303, 10.113, 14.737], [10.442, 4.0, 18.552], [4.316, 4.324, 17.003], [8.988, 1.075, 14.854], [0.974, -0.292, 19.409], [1.942, 0.954, 19.903], [5.527, 8.362, 18.31], [8.941, 8.363, 14.325], [7.672, -0.196, 17.253], [2.145, 9.839, 16.124], [3.011, 2.146, 14.818], [8.495, 0.955, 18.119], [6.577, 1.932, 15.263], [5.743, 4.017, 16.141], [8.303, 2.4, 17.268], [3.716, 2.547, 16.35], [9.873, 2.442, 14.583], [3.627, 3.069, 11.919], [3.479, 5.371, 16.183], [5.221, 5.414, 18.299], [7.522, 9.203, 12.87], [0.168, 2.224, 12.914], [7.832, 1.309, 19.678], [8.664, 3.642, 14.873], [10.147, 0.328, 18.405], [2.252, 3.393, 14.23]]}, "run_times": ["melt and quench of 2 cells with the learned potential PET-MAD, 64 runs (170 atoms): 3,049 to 9,246 s each on 4 vCPUs (AMD EPYC).", "r²SCAN relaxation, 128 runs (170 atoms): 120 to 1,245 s each on 16 vCPUs (AMD EPYC, Intel Xeon).", "HSE06 single point, 4 runs (170 atoms): 857 to 1,393 s each on 16 vCPUs (AMD EPYC, Intel Xeon)."]}